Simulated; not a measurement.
{"formula": "Y2Cu3InGa4", "space_group": "P-4m2", "property": "electric field gradients and quadrupole couplings", "method": {"name": "r²SCAN", "program": "dft", "known_error": "In our tests on 74 crystals, 83 quadrupole couplings of various elements lay typically 10% from the measured ones, and within 25% four times in five, though small ones can be far off."}, "notes": ["The gradients are for atoms at rest. Vzz is the tensor's principal value of largest size. A coupling is the size of eQVzz/h, for the isotope's tabulated quadrupole moment Q (Stone, IAEA, INDC(NDS)-0833, 2021). A site's number counts its element's sites in the structure's order.", "Spin–orbit coupling is left out, which can move the gradients at and beside In. In our tests it moved some heavy elements' by next to nothing, and Bi's in Bi₂Se₃ by over half."], "caution": "Some of these results are doubtful; see the notes after them.", "structure": {"cell": {"a": 4.109, "c": 10.603}, "sites": [["Y", "2g", 0, 0.5, 0.2645], ["Cu", "1a", 0, 0, 0], ["Cu", "2g", 0, 0.5, 0.6255], ["In", "1b", 0.5, 0.5, 0], ["Ga", "1c", 0.5, 0.5, 0.5], ["Ga", "1d", 0, 0, 0.5], ["Ga", "2g", 0, 0.5, 0.8446]], "relaxed_in": "r²SCAN", "starting_structure": "a calculated one from the Alexandria database"}, "values": {"sites": {"Y": {"Vzz_1e21_V_per_m2": 4.85, "asymmetry": 0.24}, "Cu1": {"Vzz_1e21_V_per_m2": -1.13, "asymmetry": 0.0, "Vzz_axis": "along c", "isotope": "63Cu", "quadrupole_coupling_size_MHz": 6.03, "highest_NQR_line_MHz": 3.01}, "Cu2": {"Vzz_1e21_V_per_m2": 0.39, "asymmetry": 0.68, "Vzz_axis": "along c (towards a neighbouring Ga)", "isotope": "63Cu", "quadrupole_coupling_size_MHz": 2.1, "highest_NQR_line_MHz": 1.13}, "In": {"Vzz_1e21_V_per_m2": -3.87, "asymmetry": 0.0, "isotope": "115In", "quadrupole_coupling_size_MHz": 72.2, "highest_NQR_line_MHz": 12.0}, "Ga1": {"Vzz_1e21_V_per_m2": -4.5, "asymmetry": 0.0, "isotope": "69Ga", "quadrupole_coupling_size_MHz": 18.6, "highest_NQR_line_MHz": 9.29}, "Ga2": {"Vzz_1e21_V_per_m2": -4.28, "asymmetry": 0.0, "isotope": "69Ga", "quadrupole_coupling_size_MHz": 17.7, "highest_NQR_line_MHz": 8.84}, "Ga3": {"Vzz_1e21_V_per_m2": -1.25, "asymmetry": 0.35, "isotope": "69Ga", "quadrupole_coupling_size_MHz": 5.19, "highest_NQR_line_MHz": 2.65}}}, "ground_state": {"method": "r²SCAN", "program": "dft", "energy_above_hull_meV_per_atom": 22, "magnetic_order": "none"}, "notes_on_the_results": {"notes": ["At Cu2, a coarser mesh of k-points changes the gradient by 5%.", "By Löwdin's projections, Cu1's d orbitals hold 9.72 electrons, and dxy + dx²−y² − (dxz + dyz)/2 − dz² is +0.02, with z along the axis of Vzz; Cu2's d orbitals hold 9.67 electrons, and dxy + dx²−y² − (dxz + dyz)/2 − dz² is 0.00, with z along the axis of Vzz. These counts move charge from anions to cations, so they compare only between sites with like neighbours, and to about 0.03 electron. A positive imbalance makes Vzz more positive, but uneven p orbitals, which aren't counted, often outweigh it.", "At Y, In, Ga1, Ga2 and Ga3, a coarser mesh of k-points may change the gradient by up to a quarter, or by 0.04 × 10²¹ V/m² where it is small."]}, "run_times": {"this_property": ["r²SCAN single point with electric field gradients (10 atoms, 2,250 k-points): 38 s on 16 vCPUs (AMD EPYC).", "r²SCAN single point with electric field gradients (10 atoms, 1,014 k-points): 55 s on 4 vCPUs (AMD EPYC).", "r²SCAN single point (10 atoms, 486 k-points): 51 s on 4 vCPUs (AMD EPYC).", "Together these used 17 vCPU-minutes."]}}